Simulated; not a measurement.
{"formula": "NH4NiWSe4", "space_group": "P1", "property": "band gap", "method": {"name": "HSE06, without phonons or spin–orbit coupling, but for the values that name the coupling", "program": "dft", "known_error": "In our tests on 44 magnetic insulators of 3d metals, HSE06 missed the measured gap, mostly an edge of absorption, by 0.7 eV on average, and was usually too wide."}, "notes": ["Whether the gap is direct is judged in the zone of the magnetic cell, which is twice as large as the crystal's primitive cell and folds its bands.", "HSE06 can open a false gap in a magnetic chalcogenide, pnictide or intermetallic compound of V, Cr, Fe, Co or Ni that is really a metal, or make a real gap far too wide: in one of our tests three times the measured one.", "That is with the moments along c, and is only an estimate, since a magnet's band edges may be other states in the two methods.", "The remaining notes are on the crystal's structure and ground state.", "r²SCAN's large moments can open a gap in a chalcogenide or pnictide of Fe, Co or Ni that is really a metal, as FeSe is, though a real gap may also be over twice as wide.", "r²SCAN+rVV10 can choose the wrong magnetic order, or give one to a crystal that really has none."], "structure": {"cell": {"a": 5.518, "b": 6.383, "c": 6.535, "alpha": 76.96, "beta": 64.91, "gamma": 64.73}, "sites": [["N", "1a", 0, 0, 0], ["H", "1a", 0.0581, 0.0356, 0.8269], ["H", "1a", 0.1812, 0.9057, 0.0377], ["H", "1a", 0.8709, 0.905, 0.056], ["H", "1a", 0.8898, 0.1544, 0.0794], ["Ni", "1a", 0.2605, 0.4959, 0.501], ["W", "1a", 0.7543, 0.4958, 0.4992], ["Se", "1a", 0.1989, 0.1809, 0.4255], ["Se", "1a", 0.3974, 0.4012, 0.8124], ["Se", "1a", 0.62, 0.5898, 0.1824], ["Se", "1a", 0.8112, 0.8086, 0.5754]], "relaxed_in": "r²SCAN+rVV10", "starting_structure": "a calculated one from the Alexandria database"}, "values": {"band_gap_eV": 1.68, "gap_type": "indirect", "least_direct_gap_eV": 1.75, "band_gap_with_spin_orbit_eV": 1.67, "sizes_of_the_largest_moments_within_atomic_spheres_μB": {"Ni": 0.91}}, "ground_state": {"method": "r²SCAN+rVV10", "program": "dft", "energy_above_hull_meV_per_atom": 43, "band_gap_eV": 0.3, "band_gap_with_spin_orbit_eV": 0.29, "magnetic_order": "antiferromagnetic"}, "notes_on_the_results": {"notes": ["The gap with spin–orbit coupling is HSE06's, less the 0.01 eV that the coupling takes from the gap in r²SCAN+rVV10 on this structure."]}, "run_times": {"this_property": ["HSE06 single point with band energies, 2 runs (22 atoms, 24 k-points, spin-polarised): 2.8 min (bands at 6 k-points) and 3.3 min (bands at 7 k-points) on 16 vCPUs (Intel Xeon)."]}}